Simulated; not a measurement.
{"formula": "Ag2BeSnSe4", "space_group": "I-42m", "property": "surface energy and band edges", "of": {"face": "(1 1 0)", "terminations": ["Se, with 2 Ag at 0.19 Å beneath it as cut", "BeSnSe2, with Se at 1.76 Å beneath it as cut"]}, "method": {"name": "r²SCAN+rVV10 on a slab", "program": "dft"}, "notes": ["The cut breaks 4.1 Ag–Se (2.63 Å), 2.0 Be–Se (2.26 Å) and 2.0 Sn–Se (2.57 Å) bonds per nm², for the two new faces together.", "The slab's two sides differ, so its energy and stress are their means, and any pair of numbers is in the order of the terminations.", "The slab is bare and stoichiometric. A learned potential (PET-OMat) chose its cut.", "The values leave out spin–orbit coupling.", "The remaining notes are on the crystal's structure and ground state.", "The ground state's two gaps alone don't show whether spin–orbit coupling has inverted the bands.", "r²SCAN+rVV10 puts Cu's and Ag's filled d levels too high, so such a compound's gap is typically 0.6 to 1.1 eV too narrow, and can close."], "caution": "Some of these results are doubtful; see the notes after them.", "values": {"mean_surface_energy_J_per_m2": null, "ionisation_energy_eV": null, "electron_affinity_eV": null}, "structure": {"cell": {"a": 5.52, "c": 12.643}, "sites": [["Ag", "4d", 0, 0.5, 0.25], ["Be", "2a", 0, 0, 0], ["Sn", "2b", 0, 0, 0.5], ["Se", "8i", 0.2254, 0.2254, 0.1116]], "relaxed_in": "r²SCAN+rVV10", "starting_structure": "a calculated one, made by putting other elements into a structure from the Materials Project or the Crystallography Open Database and relaxing it with the learned potential PET-OMat", "slab": {"atoms": 40, "thickness_A": 19.5, "surface_cell": {"a": 7.43, "b": 7.43, "gamma": 116.6}}}, "ground_state": {"method": "r²SCAN+rVV10", "program": "dft", "energy_above_hull_meV_per_atom": 54, "magnetic_order": "none"}, "notes_on_the_results": {"notes": ["As cut, the slab seems to have an electric field inside, from a polar cut or from charge that passes between its sides, and it wasn't relaxed. Another termination of this face needn't have one. Such a field tilts a slab's levels, and makes its energy depend on its thickness. So its figures are unreliable, and none is given as a value."], "on_the_method": {"known_error": "None applies, since it gives no value."}}, "run_times": {"this_property": ["The learned potential PET-OMat, first guess at the structure, which DFT may not use (8 atoms): 13 s on 4 vCPUs (AMD EPYC).", "The learned potential PET-OMat, screening and relaxations of candidate slabs, 3 runs (at most 128 atoms): from 63 s (1 face) to 6.8 min (13 faces) on 16 vCPUs, summing to 8.9 min.", "r²SCAN+rVV10 relaxation in a fixed cell, 4 runs (cell with vacuum): from 29 s (24 atoms, 9 k-points, 6 steps) to 75 s (40 atoms, 9 k-points, 10 steps) on 16 vCPUs (AMD EPYC), summing to 3.5 min.", "r²SCAN+rVV10 single point, 6 runs (cell with vacuum): from 22 s (24 atoms, 16 k-points) to 1.7 min (40 atoms, 64 k-points) on 16 vCPUs (AMD EPYC), summing to 4.8 min.", "r²SCAN+rVV10 single point, 2 runs: 17 s (8 atoms, 144 k-points) and 24 s (24 atoms, 9 k-points, cell with vacuum) on 4 vCPUs (AMD EPYC).", "r²SCAN+rVV10 single point, 4 runs: from 9 s (8 atoms, 6×6×6 k-mesh) to 61 s (8 atoms, 1,088 k-points) on 4 vCPUs, summing to 2.4 min.", "r²SCAN+rVV10 relaxation in a fixed cell (24 atoms, 16 k-points, cell with vacuum, 6 steps): 52 s on 4 vCPUs (AMD EPYC 9R45).", "r²SCAN+rVV10 single point with band energies, 2 runs (cell with vacuum): 56 s (32 atoms, 36 k-points, bands at 28 k-points) and 93 s (40 atoms, 16 k-points, bands at 20 k-points) on 16 vCPUs (AMD EPYC).", "r²SCAN+rVV10 single point with band energies, 2 runs (8 atoms, bands at 1 k-point): 9 s (75 k-points) and 11 s (147 k-points) on 4 vCPUs (AMD EPYC).", "HSE06 single point with band energies, 2 runs (8 atoms, 75 k-points): 22 s (bands at 3 k-points) and 29 s (bands at 1 k-point) on 16 vCPUs (AMD EPYC).", "HSE06 single point (8 atoms, 75 k-points): 82 s on 16 vCPUs (Intel Xeon).", "HSE06 single point (24 atoms, 9 k-points, cell with vacuum): 47 s on 16 vCPUs (AMD EPYC).", "Together these used 6.3 vCPU-hours.", "These runs were for 4 cuts of its faces together."]}}